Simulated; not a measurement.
{"title": "A matched pair for the selective deposition of Al₂O₃: AlMe₃, with BuSH as the inhibitor, on W(110) and on SiO₂", "precursor": "AlMe₃ [trimethylaluminium]", "inhibitor": "BuSH [butanethiol]", "co-reactant": "H₂O [water]", "series": ["Selective deposition: each precursor, after BuSH [butanethiol], on two surfaces. The first is bare W(110), and the second is amorphous SiO₂ with 4.1 OH per nm²", "Selective deposition: AlMe₃ [trimethylaluminium], after each inhibitor, on two surfaces. The first is bare W(110), and the second is amorphous SiO₂ with 4.1 OH per nm²"], "method": "Plane-wave PAW DFT, on periodic slabs. Learned potentials quenched any glass and proposed the poses and paths, and r²SCAN+rVV10 refined the lowest, so it gives the structures, bond lengths and charges. The other functionals' energies are single points on those structures, with hybrids only where the slab has a gap. A lower pose or path may exist, and only a few sorts of first reaction were searched. On a layer those were up to three sorts at what is left of the surface, and one attack on the inhibitor.", "known_errors": "Such calculations failed our test of whether they predict a measured selectivity. A kinetic rule, which we fixed beforehand, turned their energies into a call of growth on one surface, on the other, or with no selectivity. It was right for 22 of 50 published cases (44%), where always saying “no selectivity” is right for 25. Of the 25 selective cases it got 6 and had 3 backwards, and it called 9 of the other 25 selective. Where all the functionals agreed it was right for 19 of 38. On 24 further cases it got 11, as does that same guess. This tests the slabs, the energies and that rule together, and says nothing of any one energy's accuracy. The simpler comparisons of rates that are given here weren't tested themselves, and neither they nor the methods' agreement should be read as a forecast of whether or where a film grows. Each surface is one small, ideal patch, which is taken to stay as it is. A rate is that of the most reactive site that was found, however scarce, so a face with few such sites can seem as reactive as one with many. Steps, grain boundaries, dirt, later reactions, the precursor's decomposition in the gas and the growth of nuclei are left out, so a ratio of first steps' rates isn't a film's selectivity. This method's transition states missed our check against measurements: r²SCAN+rVV10 put 18 of 19, mostly of small molecules on silicon and metals, lower against the gas than experiments do, and was off by 0.38 eV on average (76% of their mean size, or 3.7 decades in a rate at 250 °C), and rev-vdW-DF2 by 0.30 eV (59%). A second check judged r²SCAN+rVV10's mean errors by pass marks that we fixed beforehand. Its measurements are mostly of small molecules, and its desorptions mostly of weakly bound ones, near 200 K. The 55 free-energy barriers to desorption from metals were 22% off, mostly too high, which passes, but is no better than guessing one value for all (rev-vdW-DF2 was 30% off, mostly too low, and misses). Without Au and Ag r²SCAN+rVV10's error is 32%, which would miss. The 31 on bare oxides and graphite were 18% off, which passes (rev-vdW-DF2 was 29% off, and misses). The 20 prefactors of desorption were 1.5 decades off, mostly too high, which only just passes, but is no better than guessing one value for all. The 16 free-energy barriers to a first reaction on metals were 26% off, mostly too low, which misses (rev-vdW-DF2 was 26% off, mostly too low, and misses). The 14 free-energy barriers to a layer's decomposition on metals were 51% off, mostly too high, which misses, and is no better than guessing one value for all (rev-vdW-DF2 was 50% off, and misses). The worst was four times too high, in a perfect layer that left its fragments no free site, and 3 more layers gave no value. The 10 chances that a precursor reacts at a collision were 4.2 decades off, too high in 8, which misses, and is no better than guessing one value for all (rev-vdW-DF2 was 4.0 decades off, too high in 8, and misses). About half of those references are our estimates from the dose that saturates a face, whereas the calculation is for its best site. The 12 chances that H₂ or CH₄ reacts at a collision with a metal were 1.6 decades off, too high in 12, which passes (rev-vdW-DF2 was 1.0 decades off, too high in 10, and passes). The 43 full layers' densities were 27% off, which misses. On metals the outcome was right for 42 of 43 molecules that react on heating, and 18 of 27 that leave whole, which misses. Another 5 of its slowest cases hadn't ended. No rate was checked for a precursor of Mo, Ru or Hf, on a native oxide, or for any precursor on a layer. The SiO₂ slab isn't in its lowest form. The values here count from the slab as it was prepared, unless they say otherwise.", "definitions": "Energies are electronic ones, in eV, with no zero-point term. A binding energy, a top and a reaction energy count from the surface and the molecule apart, and are negative where they lie lower. A reaction's top is its highest saddle, or what stands in for one, and its products may lie higher still. Its barrier is that top above the whole molecule's bound state, as it's given. No barrier was searched between that state and the gas or a path's start, so the desorption barrier is taken as the binding's size. A reaction's values are those of the site where its path was followed, and its product may lie lower at another. A table of the fastest reaction's rates takes each method's own fastest at each temperature. But on a layer each reaction's way in from the gas was followed too, and gives the top where it's the harder step. A layer's loss counts from the intact layer, with any co-reactant apart. It's that of one of the better-held molecules, so a weaker one may go sooner, and the last ones later. A method that has no value for it is given r²SCAN+rVV10's in the fates. Those and the uptakes are a freshly dosed layer's, before any co-reactant. A star marks what is bound to the surface, and ·H a molecule or ligand that has taken up a hydrogen.", "rates": {"about": "Rates are by transition-state theory, from each named method's energies on r²SCAN+rVV10's structures, with a value for each temperature. The spread is the range of the methods' logarithms. rev-vdW-DF2 and optB88-vdW are close kin, so their agreement shows little. Gases are ideal, with their translation, rigid rotation, symmetry number and spin. Calculated vibrations are r²SCAN+rVV10's harmonic ones, of the whole molecule and of the surface's light atoms that it engages. A small imaginary one counts as real, and any under 50 cm⁻¹ is raised to that. Estimated vibrations come from a rule of ours, which turns a gas's rigid motions into soft vibrations and is fitted to calculated ones, so their prefactors are only typical ones. On 919 calculated states, most of them outside that fit, it misses the free energy's thermal part by 12% on average (about 13-fold in a rate at 280 °C), and by far more with bulky ligands, so it's shifted to match a like calculated state where there is one. For a bulky precursor that is bonded or reacting on an insulator's layer, that shift instead comes from fits of ours to how tightly its structure is held, made on about 4,000 calculated states. With each face left out in turn, they miss those states' thermal part by 5% on average (about threefold in a rate at 250 °C). They're less sure in the most crowded states, and at a top that is no saddle. On a conductor's layer the same fits are used, and are less sure, since they were made on insulators. They're corrected there by half of their mean miss on the clean face, for that precursor or else for others. Every site is taken to cover 0.2 nm², to match the calculated one, to ignore its neighbours and to trap each molecule that strikes it while it's empty. Desorption follows from that by detailed balance. “At once” marks a constant over kT/h, about 10¹³ s⁻¹, where this theory fails and no spread is given. A reaction's rate is how fast an unreacted site is converted for good, if that were its only reaction. A product can fall back until its by-product leaves, or until a further step uses it up, which is assumed to take a second. Only the time that a site spends unreacted is counted, so a rate can exceed that step's. A reaction with no barrier, whose product lies below the bound molecule, is taken straight from the gas, with no wait as that molecule, so its rate is an upper limit. A layer's group that leaves as a molecule counts as lost only once it's in the gas. An H atom that splits off an arriving molecule on a metal is assumed not to return. The rate includes the wait for a molecule, so it can't exceed the collisions, and methods that all reach that limit may still differ on the barrier. Tunnelling, other conformers and a weakly bound molecule's free gliding are left out, so the spread isn't the whole error. These are single steps on an ideal face, and not rates of growth.", "celsius": [150, 250, 350], "pressures_Pa": {"precursor": 10, "inhibitor": 100, "co-reactant": 100}}, "surfaces": {"W(110)": {"is": "bare W(110)", "work_function_eV": {"r²SCAN+rVV10": 4.99}}, "SiO₂": {"is": "amorphous SiO₂ with 4.1 OH per nm²", "note": "This is one patch of 1.5 nm² of one glass, whose sites differ from each other and from other patches'. It has strained small rings, and hollows about 5 Å deep.", "slab's_band_edges_from_the_vacuum_eV": {"r²SCAN+rVV10": {"highest_filled": -8.15, "lowest_empty": -1.93}, "HSE06-D3(BJ)": {"highest_filled": -9.09, "lowest_empty": -1.75}}}}, "precursor_on_the_clean_surfaces": {"W(110)": {"cell": "1.13 nm², 64 atoms before the gas, 3×3 k-points and 510 eV", "whole_molecule": {"held_by": "3 bonds between its Al and the face's W and 3 bonds between its C and the face's W", "shortest_distances_Å": {"its Al to the face's W": 2.69, "its C to the face's W": 2.55}, "bader_charge_of_the_bound_molecule_e": 0.02, "binding_energy_eV": {"r²SCAN+rVV10": -2.26, "rev-vdW-DF2": -1.84, "optB88-vdW": -1.7, "spread": "0.56 eV (25%)"}, "vibrations": "calculated", "desorption": {"log10_prefactor_per_second_at_250_C": 19.8, "log10_rate_constant_per_second": {"r²SCAN+rVV10": [-6.9, -1.7, 1.7], "rev-vdW-DF2": [-1.9, 2.3, 5.1], "optB88-vdW": [-0.3, 3.6, 6.2], "spread": [6.6, 5.3, 4.5]}}}, "fastest_reaction_by_r²SCAN+rVV10_at_250_C": {"equation": "AlMe₃ → AlMe₂* + Me*", "doubts": ["Some of these results are doubtful; see the notes after them."], "sort": "scission of its Al–Me bond", "bader_charge_of_the_gas's_atoms_at_its_end_e": -0.25, "reaction_energy_eV": {"r²SCAN+rVV10": -3.26, "rev-vdW-DF2": -2.78, "optB88-vdW": -2.52, "spread": "0.74 eV (23%)"}, "vibrations": "calculated", "notes_on_the_results": {"doubts": ["No barrier was found on the path to its product, so its rate is an upper limit.", "In its product's settled form a further bond (Al–C) is 41% longer than in the gas, and so has all but parted.", "Its reaction energy is that of a lower form of the product, to which no way was calculated."]}}, "other_reactions": [{"equation": "AlMe₃ → C₃H₈Al* + H*, by C–H scission", "doubts": ["Some of these results are doubtful; see the notes after them."], "r²SCAN+rVV10": {"reaction_energy_eV": -2.81}, "notes_on_the_results": {"doubts": ["Another proposed path, which might be lower, came to nothing in DFT."]}}]}, "SiO₂": {"whole_molecule": {"held_by": "1 bond between its Al and the face's O", "shortest_distances_Å": {"its Al to the face's O": 1.99}, "bader_charge_of_the_bound_molecule_e": 0.03, "binding_energy_eV": {"r²SCAN+rVV10": -1.15, "rev-vdW-DF2": -0.95, "optB88-vdW": -1.08, "HSE06-D3(BJ)": -1.1, "ωB97M-V": -1.09, "spread": "0.20 eV (17%)"}, "vibrations": "calculated", "desorption": {"log10_prefactor_per_second_at_250_C": 18.2, "log10_rate_constant_per_second": {"r²SCAN+rVV10": [5.7, 8.1, 9.7], "rev-vdW-DF2": [8.0, 10.0, 11.3], "optB88-vdW": [6.4, 8.7, 10.2], "HSE06-D3(BJ)": [6.2, 8.5, 10.0], "ωB97M-V": [6.4, 8.6, 10.2], "spread": [2.3, 1.9, 1.6]}}}, "fastest_reaction_by_r²SCAN+rVV10_at_250_C": {"equation": "O–H* + AlMe₃ → O–AlMe₂* + CH₄", "sort": "exchange of its Me with the face's O–H", "lengths_at_its_top_Å": {"O–H, parting": 1.19, "Al–C, parting": 2.09, "H–C, forming": 1.46, "Al–O, forming": 2.98}, "reaction_energy_with_the_by_product_in_the_gas_eV": {"r²SCAN+rVV10": -2.43, "rev-vdW-DF2": -2.33, "optB88-vdW": -2.48, "HSE06-D3(BJ)": -2.44, "ωB97M-V": -2.39, "spread": "0.15 eV (6%)"}, "the_same_with_the_product_settled_to_a_lower_form_which_the_rates_do_not_use_eV": {"r²SCAN+rVV10": -2.74, "rev-vdW-DF2": -2.54, "optB88-vdW": -2.68, "HSE06-D3(BJ)": -2.66, "ωB97M-V": -2.68, "spread": "0.20 eV (7%)"}, "desorption_barrier_of_the_by_product_eV": {"r²SCAN+rVV10": 0.21, "rev-vdW-DF2": 0.2, "optB88-vdW": 0.3, "HSE06-D3(BJ)": 0.24, "ωB97M-V": 0.22, "spread": "0.10 eV (48%)"}, "vibrations": "calculated", "log10_prefactor_per_second_at_250_C": 12.9}, "other_reactions": [{"equation": "AlMe₃ → AlC₂H₆* + CH₃*", "r²SCAN+rVV10": {"reaction_energy_eV": -2.67}}]}}, "inhibitor_on_the_clean_surfaces": {"W(110)": {"cell": "1.13 nm², 64 atoms before the gas, 3×3 k-points and 510 eV", "whole_molecule": {"held_by": "2 bonds between its S and the face's W", "shortest_distances_Å": {"its S to the face's W": 2.42}, "bader_charge_of_the_bound_molecule_e": -0.22, "binding_energy_eV": {"r²SCAN+rVV10": -2.16, "rev-vdW-DF2": -1.87, "optB88-vdW": -1.83, "spread": "0.33 eV (15%)"}, "vibrations": "calculated", "desorption": {"log10_prefactor_per_second_at_250_C": 18.3, "log10_rate_constant_per_second": {"r²SCAN+rVV10": [-6.5, -1.8, 1.4], "rev-vdW-DF2": [-3.0, 1.1, 3.8], "optB88-vdW": [-2.5, 1.5, 4.2], "spread": [4.0, 3.3, 2.8]}}}, "fastest_reaction_by_r²SCAN+rVV10_at_250_C": {"equation": "BuSH → SBu* + H*, by S–H scission", "doubts": ["Some of these results are doubtful; see the notes after them."], "sort": "scission of its S–H bond", "bader_charge_of_the_gas's_atoms_at_its_end_e": -1.09, "vibrations": "calculated", "notes_on_the_results": {"doubts": ["No barrier was found on the path to its product, so its rate is an upper limit."]}}, "other_reactions": [{"equation": "BuSH → C₄H₉* + S* + H*, in which further bonds part too", "doubts": ["Some of these results are doubtful; see the notes after them."], "notes_on_the_results": {"doubts": ["Bonds other than its own changed too, and the energies include that.", "A path with a saddle 0.62 eV lower was passed over, for its poorer product or its other stages.", "Its reaction energy is that of a lower form of the product, to which no way was calculated."]}}]}, "SiO₂": {"whole_molecule": {"held_by": "2 hydrogen bonds between its S and the face's H", "shortest_distances_Å": {"its S to the face's H": 2.17}, "bader_charge_of_the_bound_molecule_e": 0.09, "binding_energy_eV": {"r²SCAN+rVV10": -0.94, "rev-vdW-DF2": -0.9, "optB88-vdW": -1.14, "HSE06-D3(BJ)": -1.03, "ωB97M-V": -0.94, "spread": "0.24 eV (26%)"}, "vibrations": "calculated", "desorption": {"log10_prefactor_per_second_at_250_C": 17.4, "log10_rate_constant_per_second": {"r²SCAN+rVV10": [7.6, 9.5, 10.8], "rev-vdW-DF2": [8.1, 9.9, 11.1], "optB88-vdW": [5.2, 7.5, 9.1], "HSE06-D3(BJ)": [6.5, 8.6, 10.0], "ωB97M-V": [7.6, 9.5, 10.8], "spread": [2.9, 2.4, 2.0]}}}, "fastest_reaction_by_r²SCAN+rVV10_at_250_C": {"equation": "OH* + BuSH → SBu* + H₂O", "sort": "condensation of its S–H with the face's O–H group", "lengths_at_its_top_Å": {"S–H, parting": 1.68, "Si–O, parting": 1.74, "H–O, forming": 1.16, "Si–S, forming": 2.47}, "desorption_barrier_of_the_by_product_eV": {"r²SCAN+rVV10": 0.2, "rev-vdW-DF2": 0.06, "optB88-vdW": 0.13, "HSE06-D3(BJ)": 0.06, "ωB97M-V": 0.17, "spread": "0.14 eV (70%)"}, "vibrations": "calculated", "log10_prefactor_per_second_at_250_C": 11.9}, "other_reactions": [{"equation": "BuSH → SBu* + H*, by S–H scission, opening one of the face's Si–O bonds", "notes_on_the_results": {"doubts": ["At 250 °C its product mostly falls back.", "A path with a saddle 0.12 eV lower was passed over, for its poorer product or its other stages."]}}]}}, "inhibitor_layers": {"W(110)": {"form": "a layer of C₄H₉S from BuSH, held by S–W bonds (BuSH → C₄H₉S* + ½ H₂)", "molecules_in_the_cell": 9, "molecules_per_nm2": 6.1, "height_Å": 8.1, "bonds_to_the_face": {"S–W": {"for_each_molecule": 2.9, "mean_Å": 2.48}}, "share_of_the_face_hidden_from_above": 0.99, "widest_opening_from_above_Å": 0.4, "widest_opening_with_one_missing_Å": 3.0, "energy_of_adding_the_first_eV": {"r²SCAN+rVV10": -2.84, "rev-vdW-DF2": -2.58, "optB88-vdW": -2.56, "spread": "0.28 eV (10%)"}, "loss_by_heat": {"equation": "C₄H₉S* → C₄H₉* + S*", "doubts": ["Some of these results are doubtful; see the notes after them."], "vibrations": "calculated and estimated", "notes_on_the_results": {"doubts": ["By r²SCAN+rVV10 at 250 °C its product mostly falls back, so its rate of crossing is an upper limit on its decomposing by this path.", "In C₄H₉S* → C₄H₉* + S* nothing was followed to the gas. Its products were reached by no joined path, and may still lie far above their lowest places. So the molecule may decompose nearly as fast as it crosses that top.", "Its reaction energy is that of a lower form of the product, to which no way was calculated.", "The layer is crowded, in that its weakest molecule gains 0.6 eV less than a lone one in r²SCAN+rVV10. Any one molecule's loss can relieve that, so a fast loss may only thin the layer."]}}, "loss_by_H₂O": {"equation": "C₄H₉S* + H₂O → BuSH + OH*", "doubts": ["Some of these results are doubtful; see the notes after them."], "note": "In r²SCAN+rVV10 its top is crossed far faster than this, and the rate is set by the escape of what leaves.", "vibrations": "calculated", "notes_on_the_results": {"doubts": ["This is of H₂O's binding. The face has rearranged under the bound molecule, in that 1 of its W–S bonds parted. The binding includes that, and no barrier to it was searched for.", "The layer is crowded, in that its weakest molecule gains 0.6 eV less than a lone one in r²SCAN+rVV10. Any one molecule's loss can relieve that, so a fast loss may only thin the layer."]}}}, "SiO₂": {"form": "a layer of C₄H₉S from BuSH, held by S–Si bonds, in place of some of the face's OH (BuSH + OH* → C₄H₉S* + H₂O)", "molecules_in_the_cell": 5, "molecules_per_nm2": 3.4, "height_Å": 3.5, "bonds_to_the_face": {"S–Si": {"for_each_molecule": 1.0, "mean_Å": 2.11}}, "share_of_the_face_hidden_from_above": 0.94, "widest_opening_from_above_Å": 1.6, "widest_opening_with_one_missing_Å": 2.4, "face's_protons_left_in_the_cell": {"O–H": 1}, "energy_of_adding_the_first_eV": {"r²SCAN+rVV10": 0.24, "rev-vdW-DF2": 0.19, "optB88-vdW": 0.06, "HSE06-D3(BJ)": 0.06, "ωB97M-V": 0.2, "spread": "0.18 eV (75%)"}, "notes_on_the_results": {"doubts": ["By r²SCAN+rVV10 this form wouldn't be taken up in 100 s at 100 Pa and then stay for a second, between 100 and 300 °C, so the layer may not form.", "At 200 °C, with the inhibitor at 100 Pa and what it gives off at 0.1 Pa, this layer's free energy is about 1.7 eV a cell above that of the clean face, by r²SCAN+rVV10 and a lone molecule's thermal terms. So it would fill only with more of the inhibitor, or less of that gas."]}}}, "precursor_on_a_full_layer": {"W(110)": {"note": "These take the layer as given, though r²SCAN+rVV10 doesn't show it to stay at 150 or 250 or 350 °C.", "cell": "1.48 nm², with 210 atoms in the slab and its layer, 2×2 k-points and a cutoff of 510 eV", "whole_molecule": {"held_by": "no bond or hydrogen bond, going by distances", "shortest_distances_Å": {"its Al to an inhibitor's H": 3.19}, "height_of_its_Al_above_the_undisturbed_layer's_highest_heavy_atom_Å": 3.0, "bader_charge_of_the_bound_molecule_e": 0.0, "binding_energy_eV": {"r²SCAN+rVV10": -0.32, "rev-vdW-DF2": -0.28, "optB88-vdW": -0.42, "spread": "0.14 eV (44%)"}, "vibrations": "estimated", "desorption": {"log10_rate_constant_per_second": {"r²SCAN+rVV10": ["at once", "at once", "at once"], "rev-vdW-DF2": ["at once", "at once", "at once"], "optB88-vdW": [12.2, 12.9, "at once"]}}}, "other_reactions": [{"equation": "AlMe₃ → C₃H₈Al* + H*, by C–H scission", "doubts": ["Its way in between the inhibitors wasn't followed all the way from the gas, and may have a higher point.", "Some of these results are doubtful; see the notes after them."], "r²SCAN+rVV10": {"reaction_energy_eV": 0.72}, "notes_on_the_results": {"doubts": ["The search moved inhibitors by up to 1.7 Å across the face, and the energies include that. No barrier to those moves was calculated, so the layer may block more than this shows."]}}]}, "SiO₂": "It wasn't calculated, since this layer isn't shown to stay at any of these temperatures, by any of the methods."}, "precursor_on_a_layer_with_one_molecule_missing": {"W(110)": {"note": "These take the layer as given, though r²SCAN+rVV10 doesn't show it to stay at 150 or 250 or 350 °C.", "cell": "1.48 nm², with 196 atoms in the slab and its layer, 2×2 k-points and a cutoff of 510 eV", "whole_molecule": {"held_by": "no bond or hydrogen bond, going by distances", "shortest_distances_Å": {"its Al to an inhibitor's H": 2.41}, "height_of_its_Al_above_the_undisturbed_layer's_highest_heavy_atom_Å": 1.7, "bader_charge_of_the_bound_molecule_e": 0.01, "binding_energy_eV": {"r²SCAN+rVV10": -0.43, "rev-vdW-DF2": -0.38, "optB88-vdW": -0.55, "spread": "0.17 eV (40%)"}, "vibrations": "estimated", "desorption": {"log10_prefactor_per_second_at_250_C": 15.9, "log10_rate_constant_per_second": {"r²SCAN+rVV10": [12.0, 12.8, "at once"], "rev-vdW-DF2": [12.7, "at once", "at once"], "optB88-vdW": [10.7, 11.7, 12.4], "spread": [2.0, null, null]}}}, "notes_on_the_results": {"doubts": ["The search met a form of the layer that lies 0.20 eV below the one that it was given, and its energies count from that."]}}, "SiO₂": "It wasn't calculated, since this layer isn't shown to stay at any of these temperatures, by any of the methods."}, "comparison": {"about": "These are calculated steps on ideal slabs, and no forecast of whether or where a film grows, even where the methods agree. A rule that we built on such steps called 22 of 50 published cases of selective deposition rightly (44%), where always saying “no selectivity” gets 25. What follows comes from the same states as the rates above. The precursor's uptake is how often an empty site gains it for at least a second. Where the bound molecule stays that long, every collision is assumed to count, less any that a calculated saddle before that state turns back. Otherwise it's the collisions times the chance of its likeliest reaction that leaves its central atom there. It has a range where a product can fall back or carry that atom off, or where the whole molecule, if it ignored its neighbours, would fill most sites but leaves within a second, as the further step that uses that state up takes a second or no time. Where r²SCAN+rVV10 has a by-product leave within that second, its calculated exit is the further step, and gives no range. By our own criterion the inhibitor stays where a lone molecule takes the layer's form within 100 s at 100 Pa, and then can't return to the gas within a second. A form that loses an H to a metal, or an acidic one to a bare metallic nitride's N or a metal's adsorbed O (whose hop to the metal is assumed), stays instead unless it's over 0.2 eV uphill in free energy, with that H adsorbed or gone as H₂ at 0.1 Pa, and always where we lack the H's energy. The layer is then taken to be complete, unless heat removes one of its molecules, or takes one over the top of a scission on a metal (other than a β hydrogen's), within a second, which may only thin it, and the precursor then has no rate. Nor has it where a form that wouldn't last crosses such a top, or loses one of two fragments other than H, sooner than it returns to the gas. Otherwise, where no form stays the surface is taken to be clean, though a few molecules may still break there, and where only another form does, whose layer wasn't calculated, the precursor has no rate. A layer is full by our own cut-off on what a further molecule gains, and a missing molecule's site is as it was before the inhibitor came. Further bonds, cross-links and reactions of a molecule's leftover ligands are left out, and only a few sorts of loss were searched. A form that has given off a by-product is assumed not to return, though on a hydroxylated oxide it might, by taking a neighbouring OH's proton.", "the_inhibitor's_fate": {"W(110)": {"r²SCAN+rVV10": ["thins or decomposes", "thins or decomposes", "thins or decomposes"], "rev-vdW-DF2": ["thins or decomposes", "thins or decomposes", "thins or decomposes"], "optB88-vdW": ["thins or decomposes", "thins or decomposes", "thins or decomposes"]}, "SiO₂": {"r²SCAN+rVV10": ["reacts too slowly to stay", "reacts too slowly to stay", "reacts too slowly to stay"], "rev-vdW-DF2": ["reacts too slowly to stay", "reacts too slowly to stay", "reacts too slowly to stay"], "optB88-vdW": ["reacts too slowly to stay", "reacts too slowly to stay", "reacts too slowly to stay"], "HSE06-D3(BJ)": ["reacts too slowly to stay", "reacts too slowly to stay", "reacts too slowly to stay"], "ωB97M-V": ["reacts too slowly to stay", "reacts too slowly to stay", "reacts too slowly to stay"]}}, "log10_of_the_precursor's_uptake_on_W(110)_over_that_on_SiO₂": {"without the inhibitor": {"r²SCAN+rVV10": [0.0, 0.0, 0.0], "rev-vdW-DF2": [0.0, 0.0, 0.0], "optB88-vdW": [0.0, 0.0, 0.0], "spread": [0.0, 0.0, 0.0]}}, "at_250_C": {"without the inhibitor": "By r²SCAN+rVV10, on W(110) the precursor binds by 2.3 eV and stays, and is assumed to be taken up at every collision, which is an upper limit, as any barrier on its way in is left out. On SiO₂ the precursor is taken up by reacting (O–H* + AlMe₃ → O–AlMe₂* + CH₄), at about 10^4 s⁻¹. Its calculated uptake is within tenfold on the two by all 3 methods. It's over 1 s⁻¹ on both by all 3 methods."}}, "run_times": {"about": "Measured hours of all the calculations that this pair draws on, most of which other records share. A card is a GPU.", "programs": ["dft", "dft", "PET-MAD-S 1.6.0", "simple-dftd3 1.7"], "r²SCAN+rVV10": {"core_hours": 1582.45}, "rev-vdW-DF2": {"core_hours": 277.83}, "optB88-vdW": {"core_hours": 284.36}, "HSE06-D3(BJ)": {"core_hours": 0.88, "card_hours": 0.14}, "ωB97M-V": {"core_hours": 2.8, "card_hours": 0.23}, "searches, and other runs": {"core_hours": 637.89, "card_hours": 0.27}}}